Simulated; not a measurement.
{"formula": "Hf6Al7", "space_group": "R-3m", "property": "optical response and colour of a metal", "method": {"name": "r²SCAN", "program": "dft", "known_error": "In our tests on 21 metals, its reflectance near 633 nm missed the measured one by 4 percentage points in the median, but by 19 to 28 in copper, TiN and AuAl₂, and in an earlier test by 38 in VN."}, "notes": ["The spectrum is that of independent particles, without local fields or spin–orbit coupling. The free electrons' damping isn't calculated, but taken as 0.1 eV. The transitions between bands are smeared by 0.1 eV, and their lifetimes, which would smooth peaks and dips, are left out.", "A reflectance is a flat surface's at normal incidence, and the colour is that of its mirror reflection in daylight. They and ε are means over polarisations. The film is free-standing and has that mean ε, and the sunlight is AM1.5G. The sphere is far smaller than the wavelength, and a value for a range is a mean over photon energy.", "The lowest plasmon is taken as the first energy at which ε₁ rises through zero with an ε₂ under 2, or under 5 if that zero is sharp. The strongest peak of energy loss can lie far higher. Over 8 eV ε₁ often grazes zero, so the plasmon can be many eV wide, and another zero could have counted. Its energy hasn't been tested against measurement."], "values": {"unscreened_plasma_energy_of_free_electrons_eV": 2.3, "least_unscreened_plasma_energy_over_polarisations_eV": 2.19, "polarisation_of_plasmon_and_onset": "along c", "lowest_plasmon_eV": 17.17, "interband_onset_eV": null, "reflectance_percent": {"450 nm": 54, "550 nm": 58, "633 nm": 61, "650 nm": 61}, "permittivity_at_633_nm": {"ε1": -2.6, "ε2": 28}, "interband_ε2": {"0.5 eV": 65, "0.75 eV": 55, "1 eV": 42, "1.25 eV": 39, "1.5 eV": 34, "2 eV": 27, "3 eV": 17, "5 eV": 9.5}, "plasmonic_quality_−ε1/ε2_at_633_nm": 0.09, "colour_CIELAB": {"L*": 81, "a*": 0, "b*": 4, "C*": 4}, "sunlight_absorbed_by_an_opaque_piece_percent": 40, "daylight_through_a_10_nm_film_percent": 18, "width_of_hyperbolic_range_eV": 0.0, "absorption_of_a_small_sphere_in_water_um2_per_um3": {"400 to 700 nm": 13, "700 to 1350 nm": 3.6}, "mean_interband_ε2_from_800_to_2500_nm": 45}, "structure": {"cell": {"a": 5.301, "c": 29.099}, "sites": [["Hf", "6c", 0, 0, 0.1657], ["Hf", "6c", 0, 0, 0.3508], ["Hf", "6c", 0, 0, 0.4543], ["Al", "3a", 0, 0, 0], ["Al", "18h", 0.1643, 0.8357, 0.7424]], "relaxed_in": "r²SCAN", "starting_structure": "a calculated one from the Alexandria database"}, "ground_state": {"method": "r²SCAN", "program": "dft", "energy_above_hull_meV_per_atom": 0, "magnetic_order": "none"}, "notes_on_the_results": {"notes": ["The free electrons' plasma energy is 2.30 eV (2.2 across c and 2.5 along c). The plasmon is given for light polarised along c, where the crystal conducts best. That polarisation's ε₁ first rises through zero at 0.26 eV, but with an ε₂ of 94 that is too damped to count as a plasmon. The lowest zero that is sharp, or has little loss, is the plasmon at 17.17 eV.", "For light polarised along c, the ε₂ of the transitions between bands is already over 1 at 0.3 eV, the lowest energy that is looked at, so no onset is given. A clear window, in which it stays under 1 just above the plasmon, is looked for only where the plasmon lies under 5 eV.", "The absorption of a small sphere of it in water has no strong, clear peak between 0.5 and 5 eV, but rises to 57 μm² per μm³ by 5 eV. The sphere's plasmon needs ε₁ near −3.5 and a small ε₂."]}, "run_times": {"this_property": ["r²SCAN single point with independent-particle optics (13 atoms, 256 k-points, 189 bands, k·p interpolation between the k-points): 2.1 min on 4 vCPUs (AMD EPYC)."]}}